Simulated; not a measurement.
{"formula": "Tb2Ni3Si5", "space_group": "Ibam", "property": "plasma frequency and Fermi velocity", "method": {"name": "r²SCAN", "program": "Our DFT code and BoltzTraP2 26.3.1", "known_error": "In our tests on 28 metals, its plasma frequencies missed the measured ones by 13% in the median and were mostly too high, most of all in the magnets Fe and FeSn, at 1.7 and 2.6 times the measured."}, "notes": ["BoltzTraP2 interpolated the bands from 832 irreducible k-points. The sums over the Fermi surface are at 300 K, without spin–orbit coupling. The plasma frequency is Drude's, unscreened. All electrons are taken to have one mean free path λ, which isn't calculated. Correlations that make electrons heavier are left out.", "The remaining notes are on the crystal's structure and ground state.", "Tb is calculated as trivalent, with its 4f electrons held in the core, so their moment and levels are left out. Its PAW file is pslibrary's, regenerated with an added f projector that was set by agreement with VASP."], "structure": {"cell": {"a": 9.538, "b": 11.087, "c": 5.636}, "sites": [["Tb", "8j", 0.237, 0.3693, 0], ["Ni", "4a", 0, 0, 0.25], ["Ni", "8j", 0.1129, 0.6335, 0], ["Si", "4b", 0.5, 0, 0.25], ["Si", "8g", 0, 0.2356, 0.25], ["Si", "8j", 0.1503, 0.1079, 0]], "relaxed_in": "r²SCAN", "starting_structure": "a calculated one from the Materials Project"}, "values": {"plasma_frequency_eV": 3.25, "rms_fermi_velocity_1e5_m_per_s": 5.09, "resistivity_times_mean_free_path_1e-16_ohm_m2": 25.6, "lowest_plasma_frequency_eV": 2.57, "highest_plasma_frequency_eV": 3.6, "resistivity_times_mean_free_path_along_best_axis_1e-16_ohm_m2": 20.7, "resistivity_times_mean_free_path_along_worst_axis_1e-16_ohm_m2": 38.2}, "ground_state": {"method": "r²SCAN", "program": "our DFT code", "energy_above_hull_meV_per_atom": 0, "magnetic_order_without_4f_moments": "none"}, "notes_on_the_results": {"notes": ["The plasma frequency is 3.60 eV along c, 3.46 along b and 2.57 along a, with a root mean square of 3.25. On their own k-mesh, these sums have 0.23 states per eV and atom at the Fermi level.", "The resistivity times λ is 20.7 × 10⁻¹⁶ Ω m² along c, 23.4 along b and 38.2 along a, with a harmonic mean of 25.6."]}, "run_times": {"this_property": ["Our DFT code, r²SCAN single point with band energies, 7 runs (20 atoms, 144 k-points): from 17 s (bands at 54 k-points) to 76 s (bands at 832 k-points) on 16 vCPUs (AMD EPYC), summing to 5.1 min.", "BoltzTraP2, band interpolation and Boltzmann transport, 4 runs (20 atoms, 5 bands): from 2 s (54 irreducible k-points) to 6 s (832 irreducible k-points) on 4 vCPUs (Intel Xeon), summing to 15 s.", "Together these used 83 vCPU-minutes."]}}